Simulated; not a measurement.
{"formula": "SrMg9Ga3", "space_group": "C2/m", "property": "plasma frequency and Fermi velocity", "method": {"name": "r²SCAN", "program": "The DFT code and BoltzTraP2 26.3.1", "known_error": "In our tests on 28 metals, its plasma frequencies missed the measured ones by 13% in the median and were mostly too high, most of all in the magnets Fe and FeSn, at 1.7 and 2.6 times the measured."}, "notes": ["BoltzTraP2 interpolated the bands from 4599 irreducible k-points. The sums over the Fermi surface are at 300 K, without spin–orbit coupling. The plasma frequency is Drude's, unscreened. All electrons are taken to have one mean free path λ, which isn't calculated. Correlations that make electrons heavier are left out."], "structure": {"cell": {"a": 5.737, "b": 14.16, "c": 7.615, "beta": 111.68}, "sites": [["Sr", "2a", 0, 0, 0], ["Mg", "2c", 0, 0, 0.5], ["Mg", "8j", 0.1018, 0.3887, 0.2141], ["Mg", "8j", 0.1721, 0.1786, 0.3472], ["Ga", "2d", 0, 0.5, 0.5], ["Ga", "4e", 0.25, 0.25, 0]], "relaxed_in": "r²SCAN", "starting_structure": "a calculated one from the Alexandria database"}, "values": {"plasma_frequency_eV": 5.02, "rms_fermi_velocity_1e5_m_per_s": 7.67, "resistivity_times_mean_free_path_1e-16_ohm_m2": 16.3, "lowest_plasma_frequency_eV": 4.26, "highest_plasma_frequency_eV": 6.16, "resistivity_times_mean_free_path_along_best_axis_1e-16_ohm_m2": 12.3, "resistivity_times_mean_free_path_along_worst_axis_1e-16_ohm_m2": 20.2}, "ground_state": {"method": "r²SCAN", "program": "dft", "energy_above_hull_meV_per_atom": 42, "magnetic_order": "none"}, "notes_on_the_results": {"notes": ["The plasma frequency is 6.16 eV at 3° from a, 4.42 at 3° from the normal to the ab plane and 4.26 along b, with a root mean square of 5.02. On their own k-mesh, these sums have 0.36 states per eV and atom at the Fermi level.", "The resistivity times λ is 12.3 × 10⁻¹⁶ Ω m² at 3° from a, 18.8 at 3° from the normal to the ab plane and 20.2 along b, with a harmonic mean of 16.3."]}, "run_times": {"this_property": ["r²SCAN single point with band energies, 10 runs (13 atoms, 192 k-points): from 10 s (bands at 223 k-points) to 2.1 min (bands at 2,300 k-points) on 16 vCPUs, summing to 6.7 min.", "BoltzTraP2, band interpolation and Boltzmann transport, 4 runs (13 atoms, 7 bands): from 4 s (97 irreducible k-points) to 13 s (1,646 irreducible k-points) on 4 vCPUs (Intel Xeon), summing to 30 s.", "BoltzTraP2, band interpolation and Boltzmann transport (13 atoms, 7 bands, 4,599 irreducible k-points): 99 s on 32 vCPUs (AMD EPYC).", "Together these used 2.7 vCPU-hours."]}}